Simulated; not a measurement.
{"formula": "RbVOF3", "space_group": "Pbam", "property": "electronic permittivity and Born charges", "method": {"name": "HSE06 perturbation theory, with the ions held, on the structure from r²SCAN+U (U = 1 eV on V), in its magnetic order and averaged over that order's domains", "program": "dft", "known_error": "In our tests of HSE06 on 15 magnetic insulators, beside four in which it gave no value or didn't finish, the electronic permittivity was typically 6% from the measured one, and no crystal's mean error was much over 10%, except in two compounds of Eu, whose values were 20 and 51% too high."}, "notes": ["The indices and the reflectance, at normal incidence, hold well below the gap and above the vibrations, and the polarisability is by Clausius and Mossotti's relation. A single permittivity is a mean over directions, and the single index and the reflectance follow from the mean electronic permittivity. The principal indices are listed lowest first, and the birefringence is their spread.", "Tensors have x along a and y in the plane of a and b, and a Born tensor is that of the atom at its site's listed position, with a row for each direction of the field. An element's sites are numbered in the structure's order.", "The structure's stability wasn't tested in HSE06.", "The remaining notes are on the crystal's structure and ground state.", "In our tests on five chlorides and bromides, the gap in r²SCAN with a U was up to 1.5 eV too narrow. We have tested no fluoride, whose gap may be several eV too narrow.", "r²SCAN+U can choose the wrong magnetic order, or give one to a crystal that really has none.", "A U can give moments to a compound with one d electron that really has none, as it does the metal SrVO₃, and VO₂, whose ions really pair."], "structure": {"cell": {"a": 8.601, "b": 11.533, "c": 3.88}, "sites": [["Rb", "4g", 0.0101, 0.2191, 0], ["V", "4h", 0.1928, 0.4827, 0.5], ["O", "4h", 0.1564, 0.0637, 0.5], ["F", "4g", 0.1656, 0.4658, 0], ["F", "4h", 0.0322, 0.6035, 0.5], ["F", "4h", 0.234, 0.8291, 0.5]], "relaxed_in": "r²SCAN+U (U = 1 eV on V)", "starting_structure": "a measured one from the Crystallography Open Database"}, "values": {"electronic_permittivity": 2.29, "refractive_index": 1.51, "principal_refractive_indices": [1.495, 1.513, 1.534], "birefringence": 0.04, "reflectance_below_the_gap": 0.042, "electronic_polarisability_Å3_per_formula_unit": 6.92, "electronic_permittivity_tensor": [[2.35, 0, 0], [0, 2.29, 0], [0, 0, 2.23]], "born_charges_e": [{"site": "Rb", "mean": 1.29, "tensor": [[1.22, -0.04, 0], [0.08, 1.37, 0], [0, 0, 1.28]]}, {"site": "V", "mean": 3.47, "tensor": [[3.6, 0, 0], [0.24, 3.21, 0], [0, 0, 3.58]]}, {"site": "O", "mean": -1.27, "tensor": [[-1.68, 0.72, 0], [0.76, -1.27, 0], [0, 0, -0.85]]}, {"site": "F1", "mean": -1.19, "tensor": [[-0.57, 0, 0], [-0.04, -0.52, 0], [0, 0, -2.47]]}, {"site": "F2", "mean": -1.2, "tensor": [[-1.68, 0.34, 0], [0.1, -1.16, 0], [0, 0, -0.74]]}, {"site": "F3", "mean": -1.11, "tensor": [[-0.89, -0.36, 0], [-0.38, -1.63, 0], [0, 0, -0.79]]}]}, "ground_state": {"method": "r²SCAN+U", "program": "dft", "energy_above_hull_meV_per_atom": 2, "magnetic_order": "antiferromagnetic"}, "run_times": {"this_property": ["HSE06 single point (48 atoms, 12 k-points, spin-polarised): 28 min on 16 vCPUs (Intel Xeon).", "HSE06 DFPT permittivity and Born charges with their ground state (48 atoms, 12 k-points, further k-points of its own for the field's response, spin-polarised): 30 min on 32 vCPUs (Intel Xeon).", "Together these used 23 vCPU-hours."]}}